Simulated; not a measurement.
{"formula": "SrZnFe(PO4)2", "space_group": "P-1", "property": "electronic permittivity and Born charges", "method": {"name": "HSE06 perturbation theory, with the ions held, on the structure from r²SCAN+U (U = 2.5 eV on Fe), in its magnetic order", "program": "dft", "known_error": "In our tests of HSE06 on 15 magnetic insulators, beside four in which it gave no value or didn't finish, the electronic permittivity was typically 6% from the measured one, and no crystal's mean error was much over 10%, except in two compounds of Eu, whose values were 20 and 51% too high."}, "notes": ["The indices and the reflectance, at normal incidence, hold well below the gap and above the vibrations, and the polarisability is by Clausius and Mossotti's relation. A single permittivity is a mean over directions, and the single index and the reflectance follow from the mean electronic permittivity. The principal indices are listed lowest first, and the birefringence is their spread.", "Tensors have x along a and y in the plane of a and b, and a Born tensor is that of the atom at its site's listed position, with a row for each direction of the field. An element's sites are numbered in the structure's order.", "The structure's stability wasn't tested in HSE06.", "The remaining notes are on the crystal's structure and ground state.", "In our tests on oxides, the gap in r²SCAN with a U missed measured ones by 0.5 eV on average, and was about as often too wide as too narrow.", "r²SCAN+U can choose the wrong magnetic order, or give one to a crystal that really has none."], "values": {"electronic_permittivity": 2.91, "refractive_index": 1.71, "principal_refractive_indices": [1.687, 1.701, 1.731], "birefringence": 0.043, "reflectance_below_the_gap": 0.068, "electronic_polarisability_Å3_per_formula_unit": 14.5, "electronic_permittivity_tensor": [[2.96, 0.04, -0.05], [0.04, 2.9, 0], [-0.05, 0, 2.88]], "born_charges_e": [{"site": "Sr", "mean": 2.65, "tensor": [[2.43, 0.13, 0.03], [0.12, 2.62, -0.13], [-0.08, -0.03, 2.89]]}, {"site": "Zn", "mean": 2.25, "tensor": [[2.44, -0.1, -0.17], [0.01, 2.31, -0.1], [0.01, -0.03, 1.98]]}, {"site": "Fe", "mean": 2.31, "tensor": [[2.38, 0.18, -0.18], [0.26, 2.26, 0.21], [-0.2, -0.04, 2.29]]}, {"site": "P1", "mean": 3.49, "tensor": [[3.57, -0.05, 0.1], [-0.15, 3.68, -0.21], [-0.05, 0.21, 3.22]]}, {"site": "P2", "mean": 3.48, "tensor": [[3.78, 0.25, -0.12], [0.05, 3.19, 0.12], [-0.09, -0.03, 3.46]]}, {"site": "O1", "mean": -1.81, "tensor": [[-1.79, 0.08, -0.12], [0.08, -1.58, 0.73], [-0.18, 0.51, -2.06]]}, {"site": "O2", "mean": -1.75, "tensor": [[-1.7, 0.19, 0.49], [0.16, -1.63, -0.17], [0.55, -0.36, -1.92]]}, {"site": "O3", "mean": -1.78, "tensor": [[-1.18, -0.12, -0.05], [-0.1, -2.64, -0.13], [-0.04, -0.19, -1.52]]}, {"site": "O4", "mean": -1.78, "tensor": [[-2.05, 0.32, 0.1], [0.4, -2.0, -0.11], [0.07, -0.04, -1.29]]}, {"site": "O5", "mean": -1.8, "tensor": [[-2.26, -0.38, -0.45], [-0.3, -1.65, -0.47], [-0.34, -0.24, -1.5]]}, {"site": "O6", "mean": -1.71, "tensor": [[-1.41, -0.07, 0.17], [-0.04, -1.38, -0.45], [0.17, -0.41, -2.33]]}, {"site": "O7", "mean": -1.79, "tensor": [[-1.61, -0.09, 0.17], [-0.15, -1.88, 0.5], [0.1, 0.54, -1.87]]}, {"site": "O8", "mean": -1.75, "tensor": [[-2.59, -0.33, 0.03], [-0.34, -1.29, 0.21], [0.08, 0.11, -1.36]]}]}, "structure": {"cell": {"a": 5.466, "b": 6.814, "c": 9.399, "alpha": 107.44, "beta": 105.84, "gamma": 98.02}, "sites": [["Sr", "2i", 0.1946, 0.2478, 0.4498], ["Zn", "2i", 0.3543, 0.2454, 0.86], ["Fe", "2i", 0.0721, 0.786, 0.9448], ["P", "2i", 0.1655, 0.6913, 0.2721], ["P", "2i", 0.4581, 0.7775, 0.7989], ["O", "2i", 0.0217, 0.3041, 0.8869], ["O", "2i", 0.1027, 0.8475, 0.4034], ["O", "2i", 0.1017, 0.4645, 0.2698], ["O", "2i", 0.262, 0.9244, 0.8094], ["O", "2i", 0.2574, 0.0857, 0.1389], ["O", "2i", 0.389, 0.6315, 0.6298], ["O", "2i", 0.4262, 0.6586, 0.9144], ["O", "2i", 0.4555, 0.7581, 0.286]], "relaxed_in": "r²SCAN+U (U = 2.5 eV on Fe)", "starting_structure": "a calculated one from the Materials Project"}, "ground_state": {"method": "r²SCAN+U", "program": "dft", "energy_above_hull_meV_per_atom": 9, "magnetic_order": "antiferromagnetic"}, "run_times": {"this_property": ["HSE06 single point (52 atoms, 8 k-points, spin-polarised): 22 min on 16 vCPUs (Intel Xeon).", "HSE06 DFPT permittivity and Born charges with their ground state (52 atoms, 8 k-points, further k-points of its own for the field's response, spin-polarised): 16 min on 32 vCPUs (Intel Xeon).", "Together these used 14 vCPU-hours."]}}